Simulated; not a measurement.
{"title": "Diffusion of Na through RhAl, by Al vacancies", "series": ["Guests in RhAl, on the Al site", "Na in intermetallic compounds, on a host atom's site"], "method": "Plane-wave PAW DFT in our DFT code, in a neutral periodic cell of the ideal crystal, of fixed size, at 0 K, with no zero-point energy or spin–orbit coupling. The learned potential PET-OMat-S 1.0 proposed starting structures, and gives none of the values. r²SCAN relaxed them with quicker settings: a 2×2×2 k-mesh, a smearing of 0.2 eV, coarser grids, larger cores for a host's late metals, and plane waves that fade out around 390 eV. r²SCAN's energies are single points at those structures, on a 8×8×8 mesh (interpolated from a coarser one) with that cutoff at 450 eV and a search for lower electronic and magnetic states, and are extrapolated from a smearing of 0.1 eV to none. PBEsol, RPBE and optB86b-vdW gave single points on the coarse mesh, with spin only where r²SCAN has moments and with those structures stretched to each one's own lattice, and take r²SCAN's correction for the mesh.", "search": "The potential found 10 forms and tried 65 paths between them. r²SCAN then made 10 relaxations, screened the saddles that could matter by single points, and made 2 climbing-image elastic bands, from bent starts. No saddle's vibrations were calculated. The search allows one vacancy, within 5.4 Å of the guest, and at most one host atom on a wrong site, so it leaves out clusters of vacancies. This is diffusion through the perfect lattice, while in a real film grain boundaries are often much faster.", "definitions": "The migration barrier is the highest saddle of the lowest path found on which the guest can travel without end, over the defect's lowest form. The pair has to travel as a whole, so the vacancy must also get round the guest, or leave it and come back. A binding energy is positive where the two attract. The activation energies are the highest saddle over the lone guest on its site, with and without the cost of making the vacancy, and hold at low temperature while few guests are paired. But where a vacancy costs less than the binding energy, most guests on these sites are paired in equilibrium, so the one with equilibrium vacancies counts from the pair, and equals the migration barrier. Clusters aren't allowed for. A guest that prefers another sort of site has to pay that difference too. A removed host atom goes to a reservoir at either of two limits. Each is where the host meets that pure element (face-centred cubic Rh; face-centred cubic Al) or, if that comes first, where the other element's vacancies cost nothing. Each method has its own limits, which are named as in r²SCAN. These are outer bounds, which ignore antisites, the host's other compounds and any that the guest would form. A relaxation volume is by how much the defect would swell a free crystal, and directions are on the conventional cell's three axes.", "known_errors": "Against measurements, the main method's activation energies with equilibrium vacancies, taken at a pure element's chemical potential or midway between the two and not at these records' narrower limits, were 51% off on average (2.25 eV, and at worst 101% too high, for Mo in MoSi₂) for 10 cases in TiC, ZrC, NbC, NiAl, MoSi₂, TiSi₂, CoSi₂ and TiN, and 9 were too high. That misses our mark for the values. The other functionals erred alike. The cell's size and the search's limits explain a part. The rest, which wasn't tested, is probably that real samples are off stoichiometry, and diffuse by clusters of defects or along boundaries. So diffusion in a real film may be many decades faster. The barrier wasn't checked apart from the other terms. In tests, a final mesh 1.6 times as dense moved 9 barriers by 0.01 eV on average (0.4% of their size, and 0.03 eV at most), and 21 vacancies' formation energies by 0.03 eV on average (1.4% of their size, and 0.13 eV at most). Cells of twice the size moved 14 barriers by 0.09 eV on average (3.0% of their size, and 0.39 eV at most), and 12 vacancies' formation energies by 0.07 eV on average (2.3% of their size, and 0.29 eV at most). VASP in our DFT code's place moved 7 barriers by 0.01 eV on average (0.3% of their size, and 0.02 eV at most), and 4 vacancies' formation energies by 0.01 eV on average (0.3% of their size, and 0.02 eV at most). The search can miss a lower path or form. Of 53 routes that a test searched again, twice as hard and with other potentials, 4 ended with a saddle or a resting form over 0.1 eV lower, and 2 with one that much higher, by up to 23% of the barrier. Binding energies are less sure in proportion. The denser mesh moved 7 of them by 0.03 eV on average (9% of their size, and 0.06 eV at most), and the larger cells moved 10 by 0.04 eV (10%, and 0.14 eV at most).", "doubts": ["Some of these results are doubtful; see the notes after them."], "host": {"name": "RhAl", "structure": "CsCl type", "space_group": "Pm-3m (221)", "r²SCAN lattice constants, Å": [2.979, 2.979, 2.979], "r²SCAN bulk modulus, GPa": 213, "supercell": "108 sites, at least 12.64 Å from their images", "formation energy, eV per atom": {"r²SCAN": -1.16, "PBEsol": -1.09, "RPBE": -1.06, "optB86b-vdW": -1.07}, "r²SCAN mean Bader charges, e": {"Rh": -2.15, "Al": 2.15}, "r²SCAN chemical potentials, in eV from the pure elements'": {"Rh-rich (where Al vacancies cost nothing)": {"Rh": -0.2, "Al": -2.13}, "Al-rich (where Rh vacancies cost nothing)": {"Rh": -1.98, "Al": -0.34}}}, "values": {"migration barrier, eV": {"r²SCAN": 2.14, "PBEsol": 2.09, "RPBE": 1.88, "optB86b-vdW": 1.94}, "vacancy's formation energy, eV": {"against pure Al": {"r²SCAN": 2.13, "PBEsol": 2.22, "RPBE": 1.89, "optB86b-vdW": 2.02}, "Rh-rich (where Al vacancies cost nothing)": {"r²SCAN": 0.0, "PBEsol": 0.05, "RPBE": 0.0, "optB86b-vdW": 0.0}, "Al-rich (where Rh vacancies cost nothing)": {"r²SCAN": 1.78, "PBEsol": 1.98, "RPBE": 1.59, "optB86b-vdW": 1.73}}, "activation energy with equilibrium vacancies, eV": {"Rh-rich (where Al vacancies cost nothing)": {"r²SCAN": 2.34, "PBEsol": 2.32, "RPBE": 2.05, "optB86b-vdW": 2.12}, "Al-rich (where Rh vacancies cost nothing)": {"r²SCAN": 4.12, "PBEsol": 4.25, "RPBE": 3.64, "optB86b-vdW": 3.85}}, "binding energy of the lowest pair, eV": {"r²SCAN": -0.2, "PBEsol": -0.18, "RPBE": -0.17, "optB86b-vdW": -0.17}, "activation energy at a fixed concentration of vacancies, eV": {"r²SCAN": 2.34, "PBEsol": 2.27, "RPBE": 2.05, "optB86b-vdW": 2.12}, "r²SCAN binding energy of a pair 5.16 Å apart, eV": -0.2, "the path's highest hop that moves the guest": {"in which": "the guest moves 2.79 Å", "its top over the lowest pair, eV": {"r²SCAN": 1.63, "PBEsol": 1.64, "RPBE": 1.46, "optB86b-vdW": 1.6}}, "directions": "That barrier is for travel in all three dimensions.", "agreement": "r²SCAN, PBEsol, RPBE and optB86b-vdW put the migration barrier from 1.88 to 2.14 eV, a spread of 12% of r²SCAN's value."}, "rates": {"about": "Each is log₁₀ of a rate in s⁻¹, as ν exp(−E/kT) with that functional's energy. ν is 6.8 THz, the frequency in a sine-shaped well of the limiting hop's r²SCAN height, length and mass. That leaves out the entropy and the number of equivalent hops, which can add two or more decades, and an error of 0.1 eV is 0.75 decades at 400 °C.", "one pair's passages over the highest saddle": {"100 °C": {"r²SCAN": -16.1, "PBEsol": -15.4, "RPBE": -12.5, "optB86b-vdW": -13.4}, "400 °C": {"r²SCAN": -3.2, "PBEsol": -2.8, "RPBE": -1.2, "optB86b-vdW": -1.7}, "800 °C": {"r²SCAN": 2.8, "PBEsol": 3.0, "RPBE": 4.0, "optB86b-vdW": 3.7}}}, "the lowest form, in r²SCAN": {"form": "The guest is on a site of Al, 0.01 Å from its centre. Empty site: Al (5.1 Å from the guest).", "guest's nearest atoms' distances, Å": {"Rh": [2.66, 2.66, 2.66, 2.66, 2.66, 2.66, 2.66, 2.67], "Al": [2.95, 2.95, 2.95, 2.96, 2.96, 2.97]}, "guest's Bader charge, e": 0.75, "guest's Bader volume, Å³": 6.1, "guest's moment, μB": 0.0, "relaxation volume, Å³": -3.3, "atoms around the guest (x y z from it, Å)": "Rh -1.54 -1.53 1.53; Rh 1.53 -1.53 -1.54; Rh 1.53 1.54 1.53; Rh 1.54 -1.54 1.54; Rh -1.54 1.54 1.53; Rh -1.54 -1.53 -1.54; Rh 1.53 1.54 -1.54; Rh -1.54 1.54 -1.54; Al 2.95 -0.01 0.01; Al 0.01 -0.01 2.95; Al 0.01 -2.95 0.01; Al -2.96 0.01 -0.01; Al -0.01 2.96 -0.01; Al -0.01 0.01 -2.97"}, "the highest saddle, in r²SCAN": {"on a hop in which": "an atom of Al moves 2.86 Å", "that atom's nearest atoms' distances, Å": {"Rh": [2.29, 2.29, 2.31, 2.31]}, "guest's nearest atoms' distances, Å": {"Rh": [2.63, 2.63, 2.65, 2.65, 2.7, 2.7, 2.7, 2.7], "Al": [2.95, 2.95, 2.99, 2.99, 3.03, 3.22]}, "guest's Bader charge, e": 0.75, "guest's Bader volume, Å³": 6.3, "guest's moment, μB": 0.0, "relaxation volume, Å³": 4.2, "atoms around the guest (x y z from it, Å)": "Rh -1.55 -1.44 1.56; Rh -1.55 -1.44 -1.56; Rh 1.53 -1.33 1.71; Rh 1.53 -1.33 -1.71; Rh 1.52 1.62 -1.54; Rh 1.52 1.62 1.54; Rh -1.54 1.62 -1.52; Rh -1.54 1.62 1.52; Al -2.95 0.06 0.00; Al 2.95 0.03 0.00; Al -0.04 0.10 2.99; Al -0.04 0.10 -2.99; Al 0.00 3.03 0.00; Al 1.51 -2.85 0.00"}, "path": {"about": "Energies here are r²SCAN's with the quicker settings, over form A, which is the lowest with the final ones. These hops can be repeated without end, and each round advances the guest by 1.72 Å along [1 1 -1] on average.", "forms": {"A": {"energy, eV": 0.0, "form": "The guest is on a site of Al, 0.01 Å from its centre. Empty site: Al (5.1 Å from the guest)."}, "B": {"energy, eV": 0.0, "form": "The guest is on a site of Al, 0.01 Å from its centre. Empty site: Al (4.2 Å from the guest)."}, "C": {"energy, eV": 0.18, "form": "The guest is on a site of Al, 0.1 Å from its centre. Empty site: Al (2.9 Å from the guest)."}}, "hops": [{"from": "B", "to": "C", "in which": "an atom of Al moves 2.86 Å", "top, eV": 2.12}, {"from": "C", "to": "C", "in which": "the guest moves 2.79 Å", "top, eV": 1.6}, {"from": "C", "to": "B", "in which": "an atom of Al moves 2.86 Å", "top, eV": 2.12}]}, "notes_on_the_results": {"doubts": ["A host atom's hop limits the path, and atoms can take wrong sites well under its top. Cycles with two host atoms on wrong sites weren't tried, so the barrier is an upper bound."]}, "run_times": ["r²SCAN relaxation of the perfect supercell, in our DFT code (108 atoms): 87 s on 16 vCPUs (AMD EPYC).", "r²SCAN single points at the full cutoff, on the fine mesh with a search for lower electronic states, and on the coarse mesh, in our DFT code, 6 runs (107 to 108 atoms): 43 to 48 s each on one H100.", "single points in PBEsol, RPBE, optB86b-vdW, in our DFT code, 4 runs (107 to 108 atoms): 9 to 16 s each on one H100.", "relaxations of a reference crystal or molecule in each functional, in our DFT code, 8 runs (1 to 2 atoms): 5 to 16 s each on 8 vCPUs (AMD EPYC).", "a search for forms and paths with the learned potential PET-OMat-S 1.0, which only proposes structures (107 atoms): 360 s on 8 vCPUs (Intel Xeon).", "a stretch of the search for the lowest path, which is many r²SCAN relaxations and elastic bands, in our DFT code (107 atoms): 43 s on one H100.", "a search for single sites' forms with the learned potential PET-OMat-S 1.0, which only proposes structures, 2 runs (107 to 108 atoms): 70 to 154 s each on 4 vCPUs (AMD EPYC, Intel Xeon).", "r²SCAN relaxations of one site, in our DFT code, 2 runs (107 to 108 atoms): 41 to 57 s each on 8 vCPUs (AMD EPYC)."]}